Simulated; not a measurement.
{"formula": "CaCoF5", "space_group": "C2/m", "property": "altermagnetism and spin splitting", "method": {"name": "r²SCAN+U (U = 2.3 eV on Co)", "program": "dft", "known_error": "Its classing of a given order agreed with a second analysis for all 137 antiferromagnets in our tests, so it is as sure as the calculated order and structure."}, "notes": ["The remaining notes are on the crystal's structure and ground state.", "In our tests on five chlorides and bromides, the gap in r²SCAN with a U was up to 1.5 eV too narrow. We have tested no fluoride, whose gap may be several eV too narrow.", "r²SCAN+U can choose the wrong magnetic order, or give one to a crystal that really has none."], "structure": {"cell": {"a": 10.341, "b": 3.854, "c": 6.508, "beta": 128.37}, "sites": [["Ca", "2a", 0, 0, 0], ["Co", "2d", 0, 0.5, 0.5], ["F", "2c", 0, 0, 0.5], ["F", "4i", 0.2735, 0, 0.289], ["F", "4i", 0.4896, 0, 0.1899]], "relaxed_in": "r²SCAN+U (U = 2.3 eV on Co)", "starting_structure": "a calculated one from the Open Quantum Materials Database"}, "values": {"is_altermagnet": false, "largest_spin_moment_within_a_sphere_μB": 3.11}, "ground_state": {"method": "r²SCAN+U", "program": "dft", "energy_above_hull_meV_per_atom": 23, "magnetic_order": "antiferromagnetic"}, "notes_on_the_results": {"notes": ["In the calculated order, spins are opposed in all of the Co–Co pairs at 3.85 Å and in half at 5.52 Å. The real crystal's pattern can be another.", "It isn't an altermagnet, since a translation takes one spin's atoms to the other's, which makes the two spins' bands the same at every k-point. None of the orders that were searched is one.", "The remaining notes are on the crystal's structure and ground state.", "The crystal's relaxation began in space group P-1 with 7 atoms in the primitive cell, and ended within 0.03 Å of the higher symmetry of space group C2/m.", "The crystal lies 23 meV per atom above another structure of this formula, one from OQMD in space group C2/c."]}}